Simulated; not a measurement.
{"step": "W(C2H5)* → W* + C2H5*", "face": "W(110)", "about": "Part of a network of reactions for the thermal atomic layer deposition of W on itself. The slab was cut from the crystal at rev-vdW-DF2's lattice (a = 3.172 Å), and is 6.7 Å thick, with its lowest 50% of atoms held. In rev-vdW-DF2's tests of this slab with Cl, CO and an adatom, a finer k-mesh than the energies' moved an energy of adsorption by up to 0.04 eV (2.1%), a wider cell (where the site was the same) by 0.010 eV (0.5%), and more held layers by 0.02 eV (0.8%), where the percentages are of those energies' mean size.", "method": "Plane-wave PAW DFT in our DFT code. rev-vdW-DF2 made the structures and vibrations, from starts that learned potentials proposed, and r²SCAN+rVV10, optB88-vdW and RPBE are single points on those structures. optB88-vdW is close kin to rev-vdW-DF2, so their agreement shows little, and RPBE has no dispersion, so it binds large fragments too weakly. A star marks what is adsorbed. Each fragment is alone in its cell on a clean face, where a film that grows is crowded and rough. Energies are electronic, with no zero-point energy unless they say so. The slab is W64, with its lowest 32 atoms held, in a cell of 1.14 nm² by 25 Å, with a dipole correction. Its k-mesh is 3×3 for structures and 3×3 for energies, which are extrapolated from a Gaussian smearing of 0.2 eV. Each energy had a search for lower electronic states. rev-vdW-DF2's also tested for a magnet, and the other methods have spin only where it found one. Wavenumbers are with the slab held still, so by the reduced mass the stretch of a bond to one of its atoms is too low, by up to about half where that atom is much the lighter. Reactants and products are each at their lowest found, and apart, from runs that aren't among those timed here. Atoms count as bonded within 1.22 times the sum of their covalent radii plus 0.1 Å, and hollows of different stacking aren't told apart.", "search": "The learned potential PET-MAD began 18 scans and 40 guesses with the bonds half made, and refined the lowest, which it also tried at 24 other places. Another learned potential climbed from 32 copies of the lowest tops. DFT tried 2 of the lowest paths, and a lower one may exist. Moves between sites and conformers are taken to be faster than the step. One calculator jumped between all these structures, which is the likely cause of any warning on its trajectory's energy.", "known_errors": ["Against 15 barriers of small molecules on Ru, Rh, Ir and NiAl, derived from measurements (three are those of functionals that match molecular beams, one of them RPBE), the mean absolute error was 0.41 eV (46% of the mean size) in rev-vdW-DF2, 0.50 (55%) in r²SCAN+rVV10, 0.35 (39%) in optB88-vdW and 0.16 (18%) in RPBE. On average rev-vdW-DF2 put the 7 from the gas 0.56 eV (77%) too low, the 5 splittings on the surface 0.29 eV (31%) too low and the 3 recombinations 0.28 eV (22%) too high. In rev-vdW-DF2, 29 differences between them of over 0.2 eV (0.87 on average) were 58% off, and 86% had the right sign. So rev-vdW-DF2 missed our pass mark (0.2 eV and 25%, with differences under 50% off and 85% right in sign). RPBE met it. Trends between faces are barely tested. No measured case had a halogen, a precursor or a large ligand, or was on Mo or a silicide.", "In all 26 whole reactions that were checked against tabulated enthalpies (of metal halides, carbonyls and RuO₄), all four methods put the way from the gaseous precursor to the film too far uphill, by a mean 1.6 to 1.9 eV a molecule (47% to 57% of the mean size). Their spread doesn't show this error, and how it's shared among the steps is unknown.", "A random 162 steps were searched again on PET-MAD alone, about three times as hard and from another seed. In rev-vdW-DF2 its top was over 0.1 eV lower (about 14% of a typical barrier) in 24, and that much higher in 11. Only 10 of the lower ones were converged saddles that lead to the products, and those were at most 0.5 eV lower.", "As a test of the program alone, VASP made r²SCAN+rVV10 single points on the same structures for 1099 steps of smaller fragments without spin. Its barriers differed from our DFT code's by a mean 0.004 eV (0.6% of their mean size), and by at most 0.03."], "outcome": "The top is a saddle that was converged on DFT's forces, with a negative curvature along its mode. DFT relaxations from its two sides gave the structures before and after it. Those could stop at 0.05 eV/Å, so either may be a shelf and no true minimum.", "top_above_the_reactants_eV": {"rev-vdW-DF2": 0.37, "r²SCAN+rVV10": 0.4, "optB88-vdW": 0.33, "RPBE": 0.45, "range": "0.12 eV, 31% of their mean size (0.07 eV without RPBE)"}, "reaction_energy_eV": {"rev-vdW-DF2": -0.27, "r²SCAN+rVV10": -0.37, "optB88-vdW": -0.2, "RPBE": -0.13, "range": "0.24 eV, 99% of their mean size (0.17 eV without RPBE)", "signs": "agree"}, "rates": {"about": "By transition-state theory, at kT/h over the highest in free energy of the top and the two sides, with no tunnelling, diffusion or count of equivalent paths. Where two fragments meet, a constant is per site, and is to be multiplied by both coverages. The adsorbate's atoms vibrate harmonically on a rigid slab, with imaginary modes and those under 50 cm⁻¹ raised to that, which understates the entropy of what is loosely bound.", "°C": [200, 300, 400], "forward": {"rev-vdW-DF2_zero_point_change_to_the_top_eV": -0.02, "rev-vdW-DF2_prefactor_over_the_top_at_300_°C_per_s": "5.1e+12", "log10_rate_constant_per_s": {"rev-vdW-DF2": [9.0, 9.7, 10.1], "r²SCAN+rVV10": [8.6, 9.3, 9.9], "optB88-vdW": [9.4, 10.0, 10.4], "RPBE": [8.1, 8.9, 9.5], "range": [1.3, 1.1, 0.9], "range_without_RPBE": [0.8, 0.7, 0.5]}}, "backward": {"rev-vdW-DF2_zero_point_change_to_the_top_eV": -0.01, "rev-vdW-DF2_prefactor_over_the_top_at_300_°C_per_s": "1.5e+13", "log10_rate_constant_per_s": {"rev-vdW-DF2": [6.5, 7.7, 8.5], "r²SCAN+rVV10": [5.0, 6.4, 7.5], "optB88-vdW": [7.6, 8.6, 9.3], "RPBE": [7.0, 8.1, 8.9], "range": [2.6, 2.2, 1.8], "range_without_RPBE": [2.6, 2.2, 1.8]}}}, "in_rev-vdW-DF2": {"apart": {"W(C2H5)*": "W to 4 W; C to 1 W; H to 1 W", "W*": "W to 4 W", "C2H5*": "C to 3 W; H to 1 W (×3); C to 1 W"}, "along_the_path": {"before": {"eV_against_the_top_on_the_structures_mesh": -0.37, "parting_W1–C2_Å": 2.15, "bonded": "W to 4 W; C to 1 W; H to 1 W"}, "top": {"eV_against_the_top_on_the_structures_mesh": 0.0, "parting_W1–C2_Å": 2.72, "bonded": "W to 4 W; C to 1 W"}, "after": {"eV_against_the_top_on_the_structures_mesh": -0.29, "parting_W1–C2_Å": 3.7, "bonded": "W to 4 W; C to 2 W; H to 1 W"}}, "at_the_top": {"bonds_to_the_slab_Å": {"W1–W(s)": [2.45, 2.47, 2.61, 3.05], "C2–W(s)": [2.27]}, "own_bonds_Å": {"C2–H3": 1.13, "C2–H4": 1.14, "C2–C5": 1.53, "C5–H6": 1.1, "C5–H7": 1.1, "C5–H8": 1.11}, "bader_charge_e": -0.51, "bader_charges_e": {"W1": -0.04, "C2": -0.34, "H3": -0.04, "H4": -0.07, "C5": 0.02, "H6": -0.0, "H7": 0.0, "H8": -0.04}, "work_function_eV": {"clean": 5.02, "with_it": 4.34}, "d_band_centre_of_the_bonded_atoms_when_clean_eV": 0.0, "largest_move_of_a_slab_atom_Å": 0.14, "wavenumbers_cm-1": "141i 62 68 115 133 187 219 245 389 562 854 931 973 1140 1156 1340 1356 1393 1430 2530 2624 2770 2924 2994", "structure_Å": "W1 0.00 0.00 1.84; C2 1.99 -1.80 2.27; H3 2.07 -2.93 2.32; H4 1.06 -1.70 2.92; C5 3.18 -1.20 3.02; H6 3.07 -0.12 3.15; H7 3.33 -1.67 4.01; H8 4.13 -1.37 2.46; W(s) -2.02 1.48 0.10; W(s) -1.15 -1.13 0.00; W(s) 0.71 1.51 0.02; W(s) 1.64 -1.10 0.13"}}, "run_times": ["a search for a fragment's poses with the learned potential PET-MAD (72 atoms): 228 s on 16 vCPUs (AMD EPYC).", "a search for a step's saddles with the learned potential PET-MAD (72 atoms): 710 s on 16 vCPUs (AMD EPYC).", "rev-vdW-DF2 search for a saddle and its ends in our DFT code, with the learned potential PET-MAD choosing the steps (72 atoms): 2,083 s on 16 vCPUs (AMD EPYC).", "rev-vdW-DF2 relaxation of a slab in our DFT code (64 atoms): 78 s on 16 vCPUs (Intel Xeon).", "rev-vdW-DF2 single point on a slab in our DFT code, with a search for lower electronic states, 3 runs (64 to 72 atoms): 122 to 429 s each on 16 vCPUs (AMD EPYC, Intel Xeon).", "r²SCAN+rVV10 single point on a slab in our DFT code, with a search for lower electronic states, 2 runs (64 to 72 atoms): 151 to 544 s each on 16 vCPUs (AMD EPYC, Intel Xeon).", "optB88-vdW single point on a slab in our DFT code, with a search for lower electronic states, 2 runs (64 to 72 atoms): 45 to 47 s each on 16 vCPUs (AMD EPYC).", "RPBE single point on a slab in our DFT code, with a search for lower electronic states, 2 runs (64 to 72 atoms): 29 to 59 s each on 16 vCPUs (AMD EPYC, Intel Xeon).", "searches for saddles and their ends with a learned potential, and not DFT (72 atoms): 24 s on one shared H100.", "rev-vdW-DF2 force constants of an adsorbate by finite differences in our DFT code, 2 runs (72 atoms): 643 to 819 s each on 16 vCPUs (AMD EPYC)."]}